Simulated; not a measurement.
{"formula": "GaGeO3", "space_group": "P-31m", "property": "point defect", "of": {"defect": "Ga vacancy"}, "method": {"name": "r²SCAN supercell at one k-point, searched from several starting structures in PBEsol, corrected for its size, and set against HSE06's band edges", "program": "VASP 6.6.1, with our DFT code for the band edges and the permittivity, and pydefect 0.10.1 for the correction", "known_error": "This sort of defect wasn't checked systematically, but donors' levels deeper than 0.1 eV were 0.4 eV from measured ones on average, and anion vacancies' 0.6 eV, and localised holes were up to 0.8 eV too deep; formation energies were 0.5 eV off for Schottky and Frenkel pairs, nearly all in halides, and a like calculation of neutral oxygen vacancies was 0.8 eV off."}, "notes": ["Charges from +3 to −3 were calculated, in a supercell of 80 atoms whose images lie 9.9 Å apart. There, at one mean-value k-point, away from Γ, VASP relaxed 25 defect structures with PBEsol, and then, with r²SCAN, the best at each charge that the defect held. A relaxation stops, often at its first step in the second functional, once it is predicted to gain under 4 meV more in the first or 8 meV in the second, and that gain is counted. One that runs out of steps may have up to 50 meV left. The size correction (after Kumagai and Oba) uses a static permittivity of 8.2 to 11.0 by axis.", "O₂ is taken as no richer than at 1000 K and 1 bar, and all else is at 0 K.", "The remaining notes are on the crystal's structure and ground state.", "The gap in r²SCAN is typically 20 to 30% too narrow, by our tests."], "caution": "Some of these results are doubtful; see the notes after them.", "structure": {"cell": {"a": 4.956, "c": 5.845}, "sites": [["Ga", "2c", "1/3", "2/3", 0], ["Ge", "2e", 0, 0, 0.2933], ["O", "6k", 0.3378, 0, 0.1868]], "relaxed_in": "r²SCAN", "starting_structure": "a calculated one from the Alexandria database"}, "values": {"host_band_gap_eV": 3.93, "stable_charges": null, "transition_levels": [{"charges": "-1/-2", "above_valence_band_eV": null, "below_conduction_band_eV": null}, {"charges": "-2/-3", "above_valence_band_eV": 2.51, "below_conduction_band_eV": 1.42, "kind": "hole localised at the defect"}], "formation_energy_with_fermi_level_at_valence_band_top_eV": {"-1": null, "-2": 10.84, "-3": 13.35}, "formation_energy_with_fermi_level_in_mid_gap_eV": 6.92, "growth_for_these_energies": {"favours_the_defect": "most", "chemical_potentials_from_elements_at_0_K_eV": {"Ga": -1.13}, "in_equilibrium_with": ["the phases into which the crystal would decompose, in its place", "elemental Ge", "solid Ga₂O₃ from the Materials Project", "solid GeO₂ from the Materials Project"]}, "unpaired_electrons": {"-2": 1, "-3": 0}, "capture_of_a_carrier": {"charge_before": -2, "captures": "electron", "zero_phonon_line_eV": 1.42, "relaxation_energy_eV": 1.16, "mean_phonon_energy_meV": 54, "huang_rhys_factor": 21.5, "classical_barrier_to_nonradiative_capture_eV": 0.01, "emission_peak_if_radiative_eV": null, "emission_width_at_300_K_eV": null}}, "ground_state": {"method": "r²SCAN", "program": "our DFT code", "energy_above_hull_meV_per_atom": 44, "magnetic_order": "none"}, "notes_on_the_results": {"notes": ["Aligned by the mean electrostatic potential, HSE06's valence-band top lies 0.60 eV below r²SCAN's, and its conduction-band bottom 0.32 eV above r²SCAN's, whose gap is 3.01 eV with the supercell's settings. Unless it is said below, a deep level stays put while those edges move, so its depth changes by that edge's shift.", "At the level (−2/−3) the hole is localised on a pair of O that were 3.13 Å apart. Its energy is taken from the orbital that it empties, in the distorted cell with that orbital filled, since r²SCAN would spread it out, and moves with the valence-band top from r²SCAN to HSE06.", "At a charge of +1, one O atom nearby moves 1.8 Å, into the empty site, and then has 2 O at 1.43 to 1.52 Å, and 5 atoms have between them formed 2 O–O bonds of 1.43 to 1.52 Å and 1 Ge–O bond of 2.04 Å. At a charge of −3, its 6 nearest O (at first 1.97 Å away) move about 0.15 Å outwards. At a charge of −2 the defect has the localised hole. It is shared by two O, which close from 3.13 to 2.35 Å and hold 43% of its orbital each.", "These energies put the crystal 44 meV per atom above its competing phases of other formulas, so it is taken as level with them, which narrows the chemical potentials' range or fixes them.", "At a charge of −2 the defect can capture an electron from the conduction-band bottom, which frees 1.42 eV. The atoms then move, by 3.8 amu^½ Å in mass-weighted distance, and give 1.16 eV to phonons, so the emission peaks at 0.25 eV. Of that relaxation, 0.17 eV is the correction for the cell's size, mostly for the ions' polarisation beyond it. The motion and its forces are only those within the cell. By the forces that set off that motion, the phonons' mean energy is 54 meV, and so the Huang–Rhys factor is 21. That makes the band 0.59 eV wide at half its height in the cold, and 0.67 eV at 300 K. The two states' parabolas cross 0.01 eV up, which is the classical barrier to capture without light. Any error in HSE06's gap passes into these energies. Stiff modes rule the phonons' mean energy, so the Huang–Rhys factor is a lower bound. By these energies so much of what the capture frees goes to phonons that it would hardly give light, so its peak and width are only for information. In our tests in GaN, this method's emission peaks were 0.15 to 0.9 eV too low.", "These further numbers aren't settled. States at a charge of 0 and −1 aren't counted, since this method can't put a further, loosely held hole on the same footing as the trapped first one. If they are counted, then by r²SCAN's own states, at +2, +1, 0, −1, −2 and −3, without the trapped one, (0/−1) lies 1.15 eV above the valence-band top, and (−1/−2) lies 1.46 eV above the valence-band top.", "Two or more of the vacancy's holes can bond the anions around it in many ways, and the search began from few of those. In our tests on cations' vacancies a wider one lowered some states by over 1 eV, and changed the stable charges of 25 of 38, mostly by adding a positive one low in the gap. So at the charges that hold that many holes the energy may be too high, and a stable charge or a level may be missing or wrong. Whether the perfect crystal traps a hole as deeply isn't known. Whether a charge more positive than −1 is stable isn't known, since that turns on an energy that this method can't give.", "These numbers aren't settled, and are only for information. The charges that came out stable are +1, −2 and −3. With the Fermi level at the valence-band top, the formation energy came out at 9.09 eV at a charge of +1 and 10.59 eV or less at −1. A bound isn't a run's energy, but that of the next charge with a weakly bound carrier added. Counted from the valence-band top, the runs put the level (+1/−2) at 0.58 eV.", "The size correction reaches 2.8 eV, so the energy at a charge of −3 is less sure. Only the nearest neighbours are listed, so longer bonds may be left out. HSE06 often makes so wide a gap too narrow, by a few tenths of an eV or, in the widest, by over 2 eV, so levels may lie further from one edge or both than is given, and one just inside the true gap may be missed. The edges' error also passes into the formation energies of charged states, and of those with a shallow or localised carrier."]}, "run_times": {"this_property": ["Our DFT code, r²SCAN single point (10 atoms, 81 k-points): 6 s on 4 vCPUs (Intel Xeon Platinum 8259CL).", "Our DFT code, HSE06 single point with band energies (10 atoms, 81 k-points, bands at 2 k-points): 30 s on 16 vCPUs (AMD EPYC).", "Our DFT code, r²SCAN single point with band energies (10 atoms, 180 k-points, bands at 4 k-points): 7 s on 4 vCPUs (AMD EPYC).", "Our DFT code, r²SCAN DFPT Γ-point phonons, permittivity and Born charges with their ground state (10 atoms, 81 k-points, further k-points of its own for the field's response): 43 s on 4 vCPUs (AMD EPYC 9R45).", "pydefect, finite-size charge corrections, 42 runs: 2 to 5 s each on 4 vCPUs, summing to 1.9 min.", "Its runs, timed or not, include those on the perfect crystal, and any on an element, but not those behind its hull of competing phases."]}}